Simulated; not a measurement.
{"formula": "BaO3", "space_group": "Aea2", "property": "phonon spectrum", "method": {"name": "harmonic phonons by finite displacements in r²SCAN", "program": "The DFT code for the forces and phonopy 4.13 for the interpolation, with our own scripts for the force constants and sums", "known_error": "In our tests of r²SCAN on insulators without moments, the highest optical frequency at Γ, without any longitudinal shift, was typically 1.3% from the measured one (91 crystals) and the entropy at 298 K 1.2% (62), with nine in ten within about 6 and 4%, but one soft polar mode was 30% too low."}, "notes": ["The force constants are from frozen waves at 10 distinct wavevectors, on a superlattice that is at least 11 Å across.", "The LO–TO splitting is from Born charges and ε∞ found by perturbation theory with r²SCAN.", "The sums over the modes are given whether or not the crystal survives to each temperature, and leave out anharmonicity and thermal expansion.", "An instability between the calculated wavevectors could be missed, as could a weak one to a uniform strain.", "The Debye temperature is that of a Debye spectrum with the same mean frequency, and can lie far from the usual one, which rests on the sound waves.", "The dispersion's lines are in the reciprocal axes of the conventional cell, and run from Γ up to the wave that doubles the primitive cell. A point with * is interpolated, which is least sure for the lowest branches, and can make a real mode imaginary. At ζ = 0 the longitudinal modes have their shift for that direction.", "Wavevectors q are in the reciprocal axes of the conventional cell.", "The remaining notes are on the crystal's structure and ground state.", "The gap in r²SCAN is typically 20 to 30% too narrow, by our tests."], "structure": {"cell": {"a": 5.863, "b": 7.225, "c": 6.33}, "sites": [["Ba", "4a", 0, 0, 0], ["O", "4a", 0, 0, 0.4721], ["O", "8b", 0.093, 0.1436, 0.6061]], "relaxed_in": "r²SCAN", "starting_structure": "a calculated one from the Open Quantum Materials Database"}, "values": {"has_imaginary_modes": false, "highest_frequency_cm-1": 916, "optical_frequencies_at_gamma_cm-1": [43, 84, 108, 112, 125, 170, 176, 180, 189, 208, 218, 249, 267, 270, 289, 527, 535, 725, 731, 913, 916], "frequencies_at_zone_boundary_cm-1": {"q = (1/2, 1/2, 1/2)": [47, 47, 70, 70, 101, 101, 138, 138, 173, 173, 201, 201, 228, 228, 244, 244, 301, 301, 530, 530, 736, 736, 913, 913], "q = (1/2, 0, 0)": [48, 48, 58, 58, 88, 88, 114, 114, 172, 172, 196, 196, 216, 216, 264, 264, 309, 309, 531, 531, 730, 730, 915, 915], "q = (0, 0, 1)": [49, 53, 65, 67, 81, 118, 132, 132, 172, 175, 186, 191, 202, 206, 258, 266, 268, 283, 536, 546, 725, 740, 911, 913], "q = (1/2, 0, 1)": [59, 59, 95, 95, 100, 100, 122, 122, 174, 174, 195, 195, 208, 208, 248, 248, 283, 283, 540, 540, 733, 733, 912, 912], "q = (0, 1/2, 1/2)": [67, 67, 76, 76, 102, 102, 116, 116, 179, 179, 192, 192, 217, 217, 263, 263, 295, 295, 531, 531, 737, 737, 913, 913]}, "dispersion_cm-1": {"(ζ, 0, 0)": {"ζ = 0": [0, 0, 0, 60, 84, 108, 118, 125, 170, 176, 189, 208, 217, 242, 249, 267, 270, 337, 527, 535, 725, 735, 913, 916], "ζ = 1/8*": [15, 16, 28, 60, 82, 107, 117, 124, 170, 175, 189, 209, 217, 232, 256, 264, 276, 335, 528, 535, 725, 735, 913, 916], "ζ = 1/4*": [29, 29, 53, 59, 76, 104, 114, 121, 171, 174, 190, 211, 216, 220, 262, 263, 285, 329, 528, 534, 727, 734, 913, 916], "ζ = 3/8*": [41, 42, 56, 68, 74, 97, 113, 117, 172, 173, 192, 205, 214, 218, 263, 264, 297, 320, 529, 532, 728, 732, 914, 915], "ζ = 1/2": [48, 48, 58, 58, 88, 88, 114, 114, 172, 172, 196, 196, 216, 216, 264, 264, 309, 309, 531, 531, 730, 730, 915, 915]}, "(0, ζ, 0)": {"ζ = 0": [0, 0, 0, 43, 84, 109, 112, 141, 170, 176, 180, 190, 218, 225, 249, 270, 289, 327, 527, 535, 731, 755, 913, 916], "ζ = 1/4*": [18, 25, 55, 70, 89, 105, 107, 136, 170, 175, 181, 187, 219, 223, 252, 269, 289, 322, 527, 536, 733, 754, 913, 915], "ζ = 1/2": [34, 46, 86, 89, 99, 103, 107, 120, 171, 176, 181, 183, 217, 219, 257, 263, 286, 307, 528, 539, 733, 749, 913, 914], "ζ = 3/4*": [47, 59, 66, 75, 94, 113, 125, 126, 174, 175, 182, 186, 210, 212, 258, 263, 276, 291, 533, 544, 729, 743, 912, 913], "ζ = 1": [49, 53, 65, 67, 81, 118, 132, 132, 172, 175, 186, 191, 202, 206, 258, 266, 268, 283, 536, 546, 725, 740, 911, 913]}, "(0, 0, ζ)": {"ζ = 0": [0, 0, 0, 43, 84, 108, 112, 125, 176, 180, 189, 208, 218, 231, 267, 270, 287, 289, 527, 542, 725, 731, 913, 916], "ζ = 1/4*": [20, 26, 53, 54, 87, 104, 114, 126, 179, 180, 188, 207, 216, 228, 267, 270, 280, 288, 529, 541, 725, 733, 913, 916], "ζ = 1/2": [36, 47, 72, 85, 91, 93, 119, 129, 177, 184, 187, 206, 212, 218, 267, 268, 270, 286, 534, 538, 725, 735, 912, 914], "ζ = 3/4*": [45, 61, 67, 74, 80, 113, 128, 131, 174, 180, 186, 200, 203, 207, 260, 268, 268, 284, 536, 542, 725, 738, 911, 913], "ζ = 1": [49, 53, 65, 67, 81, 118, 132, 132, 172, 175, 186, 191, 202, 206, 258, 266, 268, 283, 536, 546, 725, 740, 911, 913]}}, "density_of_states": {"bin_width_cm-1": 50, "percent_of_modes": [4, 16, 13, 15, 12, 12, 2, 0, 0, 0, 8, 0, 0, 0, 8, 0, 0, 0, 8]}, "mean_frequency_cm-1": 305, "mean_frequency_by_element_cm-1": {"Ba": 99, "O": 374}, "debye_temperature_of_the_mean_frequency_K": 586, "widest_gap_cm-1": 190, "branch_groups": [{"branches": 8, "range_cm-1": [0, 141], "kinetic_energy_percent": {"Ba": 65, "O": 35}}, {"branches": 10, "range_cm-1": [170, 337], "kinetic_energy_percent": {"O": 92}}, {"branches": 2, "range_cm-1": [527, 546], "kinetic_energy_percent": {"O": 100}}, {"branches": 2, "range_cm-1": [725, 755], "kinetic_energy_percent": {"O": 100}}, {"branches": 2, "range_cm-1": [911, 916], "kinetic_energy_percent": {"O": 100}}], "zero_point_energy_meV_per_atom": 56.8, "vibrational_free_energy_meV_per_atom": {"50 K": 56, "100 K": 53, "200 K": 37, "298 K": 13, "600 K": -99, "1000 K": -304}, "vibrational_entropy_J_per_K_mol_atoms": {"50 K": 3.5, "100 K": 9.7, "200 K": 19.9, "298 K": 27.5, "600 K": 42.7, "1000 K": 54.9}, "isochoric_heat_capacity_J_per_K_mol_atoms": {"50 K": 6.0, "100 K": 12.0, "200 K": 17.5, "298 K": 20.1, "600 K": 23.3, "1000 K": 24.3}, "isochoric_specific_heat_at_298_K_J_per_g_K": 0.434, "mean_on_site_force_constant_N_per_m": {"Ba": 104, "O": 201}, "rms_displacement_along_one_axis_at_298_K_Å": {"Ba": 0.113, "O": 0.139}, "rms_displacement_along_one_axis_at_0_K_Å": {"Ba": 0.04, "O": 0.07}, "rms_displacement_by_axis_at_298_K_Å": {"Ba": {"a": 0.119, "b": 0.108, "c": 0.111}, "O": {"a": 0.138, "b": 0.141, "c": 0.138}}}, "ground_state": {"method": "r²SCAN", "program": "dft", "energy_above_hull_meV_per_atom": 103, "magnetic_order": "none"}, "notes_on_the_results": {"notes": ["The optical frequencies at Γ are without the shift of the longitudinal modes, which takes none above the highest.", "The zone's boundary is listed only where a wave doubles the cell. The softest mode there has 87% of its kinetic energy on Ba and 13% on O. Ba moves furthest."]}, "run_times": {"this_property": ["r²SCAN single point, 58 runs: from 10 s (8 atoms, 128 k-points) to 31 s (16 atoms, 64 k-points) on 4 vCPUs (AMD EPYC), summing to 23 min.", "r²SCAN single point, 25 runs (32 atoms, 32 k-points): 9 to 23 s each on 16 vCPUs (AMD EPYC), summing to 6.8 min.", "r²SCAN DFPT permittivity and Born charges with their ground state (8 atoms, 128 k-points, further k-points of its own for the field's response): 21 s on 4 vCPUs (Intel Xeon 6975P-C).", "phonopy, phonon spectrum and thermal properties from given force constants (8 atoms): 3 s on 4 vCPUs (AMD EPYC).", "phonopy, phonon density of states from given force constants (8 atoms): 3 s on 4 vCPUs (AMD EPYC).", "phonopy, phonon dispersion from given force constants (8 atoms): 2 s on 4 vCPUs (AMD EPYC).", "Together these used 3.4 vCPU-hours."]}}